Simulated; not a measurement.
{"formula": "TiRhPd", "space_group": "P6_3/mmc", "property": "relaxed structure and formation energy", "method": {"name": "r²SCAN", "program": "dft", "known_error": "On alloys and other crystals with few anions or none in our tests, it missed measured formation enthalpies by 0.05 eV per atom and volumes by 1.5% on average. Its competing phases and elements may have used any of our builds. Put on one zero, their energies agreed within 0.13 meV per atom in nine of ten, but about one magnetic run in fifty ended in another state."}, "notes": ["A learned potential took the relaxation's first steps, and DFT finished it. No distortion of lower symmetry was looked for, except any that an order of spins or orbitals brings, so the crystal may be unstable against one.", "The hull is built from a list of measured and predicted phases of these elements, in the same method. Most of those were relaxed by a learned potential and then loosely by DFT, which in a few left the potential's cell as it was.", "In our tests the cohesive energies of 22 transition metals missed by 0.4 eV per atom on average, and a compound carries its elements' errors in proportion.", "The states at the Fermi level are averaged over about 0.1 eV.", "The formation energy is relative to ω-Ti (lower in r²SCAN than its usual form), fcc Rh and fcc Pd (ferromagnetic in r²SCAN, unlike the real metal; the moments lower that metal by about 10 meV per Pd atom).", "Our list of phases has no other structure of this formula, so none was compared."], "values": {"formation_energy_eV_per_atom": -0.679, "energy_above_hull_meV_per_atom": 79, "cohesive_energy_eV_per_atom": 5.42, "band_gap_eV": 0.0, "states_at_fermi_level_per_eV_per_atom": 0.87, "unenhanced_sommerfeld_coefficient_mJ_per_K2_per_mol_of_atoms": 2.04, "density_g_per_cm3": 9.69, "volume_Å3_per_atom": 14.69, "magnetic_order": "none", "dimensions_of_bonding": 3, "is_polar": false, "nearest_neighbours_Å": {"Ti–Rh": 2.52, "Pd–Pd": 2.68}, "neighbours": {"Ti": "5 Rh (3 at 2.52 and 2 at 2.68 Å) and 6 Pd at 2.85 Å", "Rh": "5 Ti (3 at 2.52 and 2 at 2.68 Å) and 6 Pd at 2.85 Å", "Pd": "2 Pd at 2.68 Å, 6 Ti at 2.85 Å and 6 Rh at 2.85 Å"}, "shortest_distances_of_other_pairs_Å": {"Ti–Ti": 3.67, "Rh–Rh": 3.67}, "lowest_mixture_of_other_formulas": [{"formula": "TiPd3", "space_group": "P6_3/mmc", "share_of_atoms": 0.444, "formation_energy_eV_per_atom": -0.658, "structure_is_from": "the Materials Project"}, {"formula": "Ti3Rh5", "space_group": "Pbam", "share_of_atoms": 0.296, "formation_energy_eV_per_atom": -0.838, "structure_is_from": "the Materials Project"}, {"formula": "Ti3Rh4", "space_group": "P-1", "share_of_atoms": 0.259, "formation_energy_eV_per_atom": -0.841, "structure_is_from": "our own calculations"}], "energy_above_that_mixture_meV_per_atom": 79}, "structure": {"cell": {"a": 4.359, "c": 5.356}, "sites": [["Ti", "2c", "1/3", "2/3", 0.25], ["Rh", "2d", "1/3", "2/3", 0.75], ["Pd", "2a", 0, 0, 0]], "relaxed_in": "r²SCAN", "before_relaxation": {"source": "a calculated one from the Alexandria database", "space_group": "P6_3/mmc", "cell": {"a": 4.393, "c": 5.399}, "sites": [["Ti", "2c", "1/3", "2/3", 0.25], ["Rh", "2d", "1/3", "2/3", 0.75], ["Pd", "2a", 0, 0, 0]]}}, "notes_on_the_results": {"notes": ["No lower state came from starting with parallel or opposed spins."]}, "run_times": {"relaxation_and_ground_state": ["The learned potential PET-MAD, first guess at the structure, which DFT may not use (6 atoms): 12 s on 4 vCPUs (AMD EPYC).", "r²SCAN single point, 16 runs: from 5 s (6 atoms, 448 k-points, light settings) to 29 s (12 atoms, 224 k-points, spin-polarised, light settings) on 4 vCPUs (AMD EPYC), summing to 3.1 min.", "r²SCAN single point (12 atoms, 256 k-points, spin-polarised, light settings): 15 s on 16 vCPUs (AMD EPYC).", "r²SCAN relaxation (6 atoms, 567 k-points, 6 steps): 15 s on 4 vCPUs (AMD EPYC).", "r²SCAN relaxation (6 atoms, 1,296 k-points, 4 steps): 7 s on 16 vCPUs (AMD EPYC).", "r²SCAN single point with band energies (6 atoms, 648 k-points, bands at 201 k-points): 11 s on 4 vCPUs (AMD EPYC).", "Together these used 21 vCPU-minutes."]}}